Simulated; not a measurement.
{"formula": "Cr6CN3", "space_group": "R3", "property": "electric field gradients and quadrupole couplings", "method": {"name": "r²SCAN", "program": "dft", "known_error": "In our tests on 74 crystals, none a known magnet or with a U, 83 quadrupole couplings lay typically 10% from the measured ones, but small ones can be far off, and in four salts with nearly degenerate d orbitals Fe's Mössbauer splittings were mostly 1.6 to 3 times too large."}, "notes": ["The gradients are for atoms at rest. Vzz is the tensor's principal value of largest size. A coupling is the size of eQVzz/h, for the isotope's tabulated quadrupole moment Q (Stone, IAEA, INDC(NDS)-0833, 2021). A site's number counts its element's sites in the structure's order.", "The remaining notes are on the crystal's structure and ground state.", "r²SCAN can give a metal moments that are too large, or that the real one lacks, and can choose the wrong order.", "r²SCAN puts the magnetic metals Cr, Fe and Co too low in energy beside many of their compounds, so this crystal's energy above the hull may be too high."], "caution": "Some of these results are doubtful; see the notes after them.", "structure": {"cell": {"a": 4.883, "c": 14.08}, "sites": [["Cr", "9b", -0.0021, 0.6779, 0], ["Cr", "9b", 0.0165, 0.3457, 0.1676], ["C", "3a", 0, 0, 0.9069], ["N", "3a", 0, 0, 0.0929], ["N", "3a", 0, 0, 0.4074], ["N", "3a", 0, 0, 0.5928]], "relaxed_in": "r²SCAN", "starting_structure": "a calculated one from the Alexandria database"}, "values": {"sites": {"Cr1": {"Vzz_1e21_V_per_m2": 2.95, "asymmetry": 0.21, "isotope": "53Cr", "quadrupole_coupling_size_MHz": 10.7, "highest_NQR_line_MHz": 5.39}, "Cr2": {"Vzz_1e21_V_per_m2": -3.33, "asymmetry": 0.66, "isotope": "53Cr", "quadrupole_coupling_size_MHz": 12.1, "highest_NQR_line_MHz": 6.47}, "C": {"Vzz_1e21_V_per_m2": -0.23, "asymmetry": 0.83}, "N1": {"Vzz_1e21_V_per_m2": -0.55, "asymmetry": 0.66, "Vzz_axis": "towards a neighbouring Cr", "isotope": "14N", "quadrupole_coupling_size_MHz": 0.27, "highest_NQR_line_MHz": 0.248}, "N2": {"Vzz_1e21_V_per_m2": -0.68, "asymmetry": 0.52, "Vzz_axis": "at 81° to its shortest bond (to Cr)", "isotope": "14N", "quadrupole_coupling_size_MHz": 0.338, "highest_NQR_line_MHz": 0.298}, "N3": {"Vzz_1e21_V_per_m2": -0.64, "asymmetry": 0.64, "Vzz_axis": "towards a neighbouring Cr", "isotope": "14N", "quadrupole_coupling_size_MHz": 0.315, "highest_NQR_line_MHz": 0.286}}}, "ground_state": {"method": "r²SCAN", "program": "dft", "energy_above_hull_meV_per_atom": 189, "magnetic_order": "antiferromagnetic"}, "notes_on_the_results": {"notes": ["By Löwdin's projections, N1's p orbital along the axis of Vzz holds 1.42 electrons, and the two across it 1.40 each on average; N2's p orbital along the axis of Vzz holds 1.43 electrons, and the two across it 1.40 each on average; N3's p orbital along the axis of Vzz holds 1.42 electrons, and the two across it 1.39 each on average. These counts move charge from anions to cations, so they compare only between sites with like neighbours, and to about 0.03 electron. In our tests an imbalance of under 0.2 electron followed the gradient poorly.", "At Cr1, Cr2 and C, a coarser mesh of k-points may change the gradient by up to a quarter, or by 0.04 × 10²¹ V/m² where it is small.", "The gradients are those of the magnetic state, whose order, uneven filling of the orbitals or slight distortion can give a site a gradient or an asymmetry that the structure's symmetry forbids. Where it makes a site's atoms differ, the largest is given. Vzz runs from −2.45 to +2.95 at Cr1 and from −3.33 to +2.87 at Cr2. An NQR line leaves out the hyperfine field of that order, which would split it.", "Where the asymmetry is near 1, Vzz's sign and axis say little.", "The remaining notes are on the crystal's structure and ground state.", "A non-collinear magnetic order, of which none was calculated, is likely to be lower.", "In its magnetic order, a distortion strains the crystal by up to 1.3% and shifts atoms by up to 0.04 Å, which is averaged out in the structure that is given."]}, "run_times": {"this_property": ["r²SCAN single point with electric field gradients, 2 runs (20 atoms, spin-polarised): 2.0 min (450 k-points) and 3.5 min (960 k-points) on 16 vCPUs (AMD EPYC).", "r²SCAN single point (20 atoms, 500 k-points, spin-polarised): 2.2 min on 16 vCPUs (AMD EPYC).", "Together these used 2.1 vCPU-hours."]}}